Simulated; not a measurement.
{"formula": "TbHo3S6", "space_group": "P2_1/m", "property": "point defect", "of": {"defect": "F on S's site", "site": ["S", "2e", 0.8077, 0.25, 0.2509]}, "method": {"name": "r²SCAN supercell at one k-point, searched from several starting structures in PBEsol, corrected for its size, and set against HSE06's band edges", "program": "VASP 6.6.1, with our DFT code for the band edges and the permittivity, and pydefect 0.10.1 for the correction"}, "notes": ["Only the nearest neighbours are listed, so longer bonds may be left out.", "The remaining notes are on the crystal's structure and ground state.", "Tb and Ho are calculated as trivalent, with their 4f electrons held in the core, so those moments and levels are left out. Their PAW files are pslibrary's, regenerated with an added f projector that was set by agreement with VASP.", "The gap in r²SCAN is typically 20 to 30% too narrow, by our tests."], "caution": "Some of these results are doubtful; see the notes after them.", "structure": {"cell": {"a": 10.966, "b": 3.925, "c": 11.233, "beta": 108.77}, "sites": [["Tb", "2e", 0.0452, 0.25, 0.1913], ["Ho", "2e", 0.1611, 0.25, 0.5843], ["Ho", "2e", 0.4343, 0.25, 0.3317], ["Ho", "2e", 0.682, 0.25, 0.0032], ["S", "2e", 0.1122, 0.25, 0.9626], ["S", "2e", 0.3973, 0.25, 0.5623], ["S", "2e", 0.4774, 0.25, 0.1127], ["S", "2e", 0.7433, 0.25, 0.7757], ["S", "2e", 0.8077, 0.25, 0.2509], ["S", "2e", 0.9184, 0.25, 0.5975]], "relaxed_in": "r²SCAN", "starting_structure": "a calculated one from the Alexandria database"}, "values": {"host_band_gap_eV": 1.9, "stable_charges": [1, 0], "transition_levels": [{"charges": "+1/0", "above_valence_band_eV": 1.86, "below_conduction_band_eV": 0.04, "kind": "shallow donor"}], "formation_energy_with_fermi_level_at_valence_band_top_eV": {"+1": -1.2, "0": 0.66}, "formation_energy_with_fermi_level_in_mid_gap_eV": -0.25, "growth_for_these_energies": {"favours_the_defect": "most", "chemical_potentials_from_elements_at_0_K_eV": {"F": -5.37, "S": -2.5}, "in_equilibrium_with": ["solid Ho₂S₃ (structure by analogy)", "solid Tb₂S₃ from the Materials Project", "solid TbSF from the Materials Project", "solid Tb₄HoS₇ from Alexandria"]}}, "ground_state": {"method": "r²SCAN", "program": "our DFT code", "energy_above_hull_meV_per_atom": 3, "magnetic_order_without_4f_moments": "none"}, "notes_on_the_results": {"notes": ["Charges from +1 to −1 were calculated, in a supercell of 60 atoms whose images lie 11.0 Å apart. There, at one mean-value k-point, away from Γ, VASP relaxed twelve defect structures with PBEsol, and then, with r²SCAN, the best at each charge that the defect held. A relaxation stops, often at its first step in the second functional, once it is predicted to gain under 4 meV more in the first or 8 meV in the second, and that gain is counted. One that runs out of steps may have up to 50 meV left. The size correction (after Kumagai and Oba) uses a static permittivity of 14.6 to 17.7 by axis. Of three sites it is on the one that is lowest at a charge of +1, by 0.29 and 0.53 eV in PBEsol. Its other charges were started only there, and on another site its levels may differ. Of the six sites that S has, only three were calculated.", "Aligned by the mean electrostatic potential, HSE06's valence-band top lies 0.36 eV below r²SCAN's, and its conduction-band bottom 0.10 eV above r²SCAN's, whose gap is 1.44 eV with the supercell's settings. The 4f electrons of Tb and Ho are held in the core, so any band edge, level or trapping that they would bring is left out. Unless it is said below, a deep level stays put while those edges move, so its depth changes by that edge's shift.", "The level (+1/0) is shallow: no deeper state of its electron was found by a search that began in PBEsol, and a hydrogen-like model with a calculated band mass of 0.72 free-electron masses binds it by roughly 0.038 eV.", "At a charge of +1, it has 2 Ho at 2.22 Å, where S had 3 Ho at 2.64 to 2.68 Å and 1 Tb at 2.89 Å (of which 1 Tb is now 3.49 Å away and 1 Ho is now 3.29 Å away), and lies 0.6 Å off the site.", "The competing phases have Tb only as trivalent, so a real phase with another valence could raise the defect's least cost. These energies put the crystal 3 meV per atom above its competing phases of other formulas, which is within the functional's error, so it is taken as level with them, which narrows the chemical potentials' range or fixes them.", "At a charge of −1 the extra electrons spread widely from each of the search's usual starting structures that settled in PBEsol, whose conduction band lies too low. So four distorted starting structures were relaxed again at a k-point where that band lies 0.58 eV higher. None gave a settled structure with those electrons localised in the gap. A DX centre isn't ruled out.", "F₂ is taken as no richer than at 1000 K and 1 bar, and all else is at 0 K. With the Fermi level less than 1.20 eV above the valence-band top its energy is below zero, so it would form until it had pushed the Fermi level back."], "on_the_method": {"known_error": "Twenty donors' levels were 0.15 eV from measured ones on average, but the seven deeper than 0.1 eV were 0.4 off and the worst 1.4; formation energies were 0.5 eV off for Schottky and Frenkel pairs, nearly all in halides, and a like calculation of neutral oxygen vacancies was 0.8 eV off."}}, "run_times": {"this_property": ["Our DFT code, r²SCAN single point (20 atoms, 24 k-points): 16 s on 4 vCPUs (Intel Xeon).", "Our DFT code, HSE06 single point (20 atoms, 48 k-points): 2.0 min on 32 vCPUs (Intel Xeon).", "Our DFT code, r²SCAN single point with band energies (20 atoms, 48 k-points, bands at 4 k-points): 31 s on 4 vCPUs (Intel Xeon).", "Our DFT code, r²SCAN DFPT Γ-point phonons, permittivity and Born charges with their ground state (20 atoms, 48 k-points, 336-point k-mesh for the field's response in a reduced basis): 26 min on 16 vCPUs (Intel Xeon).", "pydefect, finite-size charge corrections, 11 runs: 2 s each on 4 vCPUs (AMD EPYC), summing to 22 s.", "Its runs, timed or not, include those on the perfect crystal, and any on an element, but not those behind its hull of competing phases."]}}